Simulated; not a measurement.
{"formula": "Cs2RbRh3F12", "space_group": "R-3m", "property": "orbital make-up of the electronic states", "method": {"name": "r²SCAN, with Löwdin's projections of the states", "program": "our DFT code", "known_error": "In our tests on 61 crystals, our DFT code and VASP agreed within 0.05 eV on a centre and 1 point on a share nine times in ten, but another choice of orbitals often changes a share by 10 to 60% of itself, and typically moves a centre by 0.1 eV, or by 0.3 for an early metal's d and 0.7 for a metal's p."}, "notes": ["Our DFT code projects the states on free atoms' orbitals, made orthogonal by Löwdin's method, and our own script averages over energy, so counts and shares are approximate.", "A shell's centre is the mean energy of the middle 80% of its filled states, over all its element's atoms, and its marks are the means around their 10% and 90% points. Its count includes its share of the bonds, so a formally empty shell has one too.", "What a shell has below the lowest energy that is counted, as in the 2s bands of N, O and F, is left out, so its count can be short.", "Energies are from the valence-band top, and states are counted down to −12 eV, or −17 for Cs 5p and Rb 4p. A shell may have gaps between its marks, so its centre is a mean and needn't be a level. Weight in a distant band can pull a mark far out, and the centre too.", "The shares of the highest filled and the lowest empty state are means over any states that are degenerate with them. Those within 0.3 eV can differ, since a flatter band nearby can outweigh that state.", "The rest of the states lies in shells that aren't named, such as most elements' outer s, or in no orbital, as between the atoms. Most metals' empty p shells aren't projected on, so their neighbours' counts and shares take in part of that weight.", "The empty d shell of Cs isn't projected on, so the other atoms' shares take in part of that weight.", "These states are calculated without spin–orbit coupling, which would split Cs 5p and Rb 4p.", "The remaining notes are on the crystal's structure and ground state.", "In our tests on compounds of Rh, Ir, Pd, Pt or Au with oxygen or a halogen, the gap in r²SCAN was typically 30 to 50% narrower than HSE06's, which may itself be too wide."], "values": {"filled_shells": {"Cs 5p": {"electrons_per_atom": 6.0, "centre_eV": -6.59, "lower_mark_eV": -6.9, "upper_mark_eV": -5.2}, "Rb 4p": {"electrons_per_atom": 6.0, "centre_eV": -8.77, "lower_mark_eV": -8.8, "upper_mark_eV": -8.3}, "Rh 4d": {"electrons_per_atom": 7.1, "centre_eV": -2.09, "lower_mark_eV": -6.6, "upper_mark_eV": -0.1}, "F 2p": {"electrons_per_atom": 5.6, "centre_eV": -4.31, "lower_mark_eV": -6.8, "upper_mark_eV": -2.1}}, "shares_within_0.3_eV_of_the_valence_band_top_percent": {"Rh 4d": 68, "F 2p": 30, "the rest": 2}, "shares_within_0.3_eV_of_the_conduction_band_bottom_percent": {"Rh 4d": 73, "F 2p": 20, "the rest": 7}, "shares_of_the_highest_filled_state_percent": {"Rh 4d": 68, "F 2p": 30, "the rest": 2}, "shares_of_the_lowest_empty_state_percent": {"Rh 4d": 74, "F 2p": 19, "the rest": 7}}, "structure": {"cell": {"a": 7.401, "c": 19.518}, "sites": [["Cs", "6c", 0, 0, 0.3818], ["Rb", "3a", 0, 0, 0], ["Rh", "9d", 0.5, 0, 0.5], ["F", "18h", 0.1346, 0.8654, 0.1488], ["F", "18h", 0.1428, 0.8572, 0.7341]], "relaxed_in": "r²SCAN", "starting_structure": "a calculated one from the Alexandria database"}, "ground_state": {"method": "r²SCAN", "program": "our DFT code", "energy_above_hull_meV_per_atom": 0, "magnetic_order": "none"}, "notes_on_the_results": {"notes": ["The highest energy at which Cs 5p holds most of the states is −6.56 eV, with no empty range between that and the next filled states. The highest energy at which Rb 4p holds most of the states is −8.71 eV, and the next band begins 0.75 eV above that."]}, "run_times": {"this_property": ["Our DFT code, r²SCAN single point with density of states (18 atoms, 4×4×4 k-mesh, 9×9×9 k-mesh for the density of states): 15 s on 16 vCPUs (AMD EPYC)."]}}